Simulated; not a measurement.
{"formula": "KSrIrH6", "space_group": "F-43m", "property": "spin–orbit splittings at the band edges", "method": {"name": "r²SCAN with spin–orbit coupling", "program": "dft", "known_error": "In our tests on 11 semiconductors with no atom heavier than tellurium, r²SCAN's split-off energies were typically 5% under the measured ones (in Carrier and Wei, arXiv:cond-mat/0403409), while its gaps are usually too narrow, and its spin splittings have had only one test against measurement (Sakano et al., arXiv:1205.3005)."}, "notes": ["The bands, and so the gap, were made self-consistent with spin–orbit coupling, with no atom moved.", "The remaining notes are on the crystal's structure and ground state.", "The gap in r²SCAN is typically 20 to 30% too narrow, by our tests.", "With spin–orbit coupling a gap in r²SCAN is usually too narrow, so it needn't be nearer the real one than the gap without."], "values": {"r²SCAN_gap_without_the_coupling_eV": 3.57, "r²SCAN_gap_with_the_coupling_eV": 3.21, "valence_top_at": "Γ", "conduction_bottom_at": "X", "valence_split_off_energy_eV": 0.59, "valence_spin_splitting_meV": 0, "valence_spin_splitting_coefficient_α_eV_Å": "under 0.05", "conduction_spin_splitting_meV": 0, "conduction_spin_splitting_coefficient_α_eV_Å": 0.1}, "structure": {"cell": {"a": 7.741}, "sites": [["K", "4a", 0, 0, 0], ["Sr", "4b", 0.5, 0.5, 0.5], ["Ir", "4c", 0.25, 0.25, 0.25], ["H", "24g", 0.0336, 0.25, 0.25]], "relaxed_in": "r²SCAN", "starting_structure": "a calculated one, made by putting other elements into a structure from the Materials Project or the Crystallography Open Database and relaxing it with the learned potential PET-OMat"}, "ground_state": {"method": "r²SCAN", "program": "dft", "energy_above_hull_meV_per_atom": 0, "magnetic_order": "none"}, "notes_on_the_results": {"notes": ["Without the coupling, the valence edge at Γ is a threefold level. With it, the edge there is twofold, counting spins, and a fourfold level lies 593 meV lower, which is the split-off energy. The coupling has the reverse of its sign in p orbitals, so papers often give this energy a minus sign.", "Without the coupling, the conduction edge isn't a threefold level that lies clear of the other bands, so it gets no split-off energy.", "Spins at the valence edge: the band's two branches lie within 1 meV of each other. Near Γ they have no splitting that is linear in k, or one with a coefficient under 0.05 eV Å.", "Spins at the conduction edge: the band's two branches lie within 1 meV of each other. Near X they part by 2αk, with a linear coefficient α of 0.10 eV Å across [1 0 0] and next to nothing along it. The spins turn the opposite way to k as k goes round the point, in Dresselhaus's pattern. Their component along any one axis makes up at most 50% of their squared length, with each direction of k weighted by its splitting squared. The points that are equivalent to it, or nearly, have other axes, and over them all the share is 33%. Rashba's pattern makes up 0% of the spins' squared length, with the same weights."]}, "run_times": {"this_property": ["r²SCAN+SOC single point with band energies (9 atoms, 5×5×5 k-mesh, with a search for the band edges over many further k-points): 8 s on 16 vCPUs (Intel Xeon)."]}}